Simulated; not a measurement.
{"formula": "V2Fe3Rh3", "space_group": "Pmmm", "property": "relaxed structure and formation energy", "method": {"name": "r²SCAN", "program": "dft", "known_error": "On magnetic metals in our tests, it missed measured formation enthalpies by 0.08 eV per atom and volumes by 2% on average. Its competing phases and elements may have used any of our builds. Put on one zero, their energies agreed within 0.13 meV per atom in nine of ten, but about one magnetic run in fifty ended in another state."}, "notes": ["A learned potential took the relaxation's first steps, and DFT finished it. No distortion of lower symmetry was looked for, except any that an order of spins or orbitals brings, so the crystal may be unstable against one.", "The hull is built from a list of measured and predicted phases of these elements, in the same method. Most of those were relaxed by a learned potential and then loosely by DFT, which in a few left the potential's cell as it was.", "In our tests the cohesive energies of 22 transition metals missed by 0.4 eV per atom on average, and a compound carries its elements' errors in proportion.", "The states at the Fermi level are averaged over about 0.1 eV.", "A label such as Fe1 counts that element's sites, in the structure's order.", "The formation energy is relative to bcc V, ferromagnetic bcc Fe and fcc Rh.", "Our list of phases has no other structure of this formula, so none was compared.", "r²SCAN puts the magnetic metals Cr, Fe and Co too low in energy beside many of their compounds, so one that has been made can seem unstable, most of all where that element is among its competing phases. In our tests, the formation energies of CoSb, Co₂P, Zr₂Co, HfCo₂, FeGe, FeSi and Cr₃Si lay about 0.1 to 0.2 eV per atom above measured ones, but those of Pt's alloys with Cr or Fe (CrPt₃, FePt, FePt₃ and Fe₃Pt) lay about as far below.", "r²SCAN can give a metal moments that are too large, or that the real one lacks, and can choose the wrong order."], "values": {"formation_energy_eV_per_atom": -0.262, "energy_above_hull_meV_per_atom": 42, "cohesive_energy_eV_per_atom": 5.22, "band_gap_eV": 0.0, "states_at_fermi_level_per_eV_per_atom": 0.75, "unenhanced_sommerfeld_coefficient_mJ_per_K2_per_mol_of_atoms": 1.76, "density_g_per_cm3": 9.16, "volume_Å3_per_atom": 13.1, "magnetic_order": "ferrimagnetic", "kind_of_order_is_decided_in_this_method": true, "net_moment_μB_per_formula_unit": 6.17, "dimensions_of_bonding": 3, "is_polar": false, "nearest_neighbours_Å": {"Fe–Rh": 2.6, "Fe–Fe": 2.62, "V–Rh": 2.62}, "neighbours": {"V": "6 Rh at 2.62 Å and 6 Fe (2 at 2.64, 2 at 2.68 and 2 at 2.70 Å) [cuboctahedron]", "Fe1": "4 Fe at 2.62 Å, 4 V at 2.64 Å and 4 Rh at 2.66 Å [cuboctahedron]", "Fe2": "4 Rh at 2.60 Å, 4 Fe at 2.62 Å and 4 V at 2.70 Å [cuboctahedron]", "Fe3": "8 Rh (4 at 2.62 and 4 at 2.67 Å) and 4 V at 2.68 Å [cuboctahedron]", "Rh1": "4 Fe at 2.62 Å, 4 V at 2.62 Å and 4 Rh at 2.73 Å [cuboctahedron]", "Rh2": "6 Fe (2 at 2.60, 2 at 2.66 and 2 at 2.67 Å), 4 V at 2.62 Å and 2 Rh at 2.73 Å [cuboctahedron]"}, "shortest_distances_of_other_pairs_Å": {"V–V": 3.62}, "lowest_mixture_of_other_formulas": [{"formula": "Fe3Rh", "space_group": "P4/mmm", "share_of_atoms": 0.5, "formation_energy_eV_per_atom": -0.165, "structure_is_from": "Alexandria"}, {"formula": "VRh", "space_group": "Cmmm", "share_of_atoms": 0.5, "formation_energy_eV_per_atom": -0.442, "structure_is_from": "the Materials Project"}], "energy_above_that_mixture_meV_per_atom": 42}, "structure": {"cell": {"a": 3.616, "b": 3.785, "c": 7.654}, "sites": [["V", "2q", 0, 0, 0.2517], ["Fe", "1b", 0.5, 0, 0], ["Fe", "1e", 0, 0.5, 0], ["Fe", "1g", 0, 0.5, 0.5], ["Rh", "1d", 0.5, 0, 0.5], ["Rh", "2t", 0.5, 0.5, 0.2436]], "relaxed_in": "r²SCAN", "before_relaxation": {"source": "a calculated one from the Alexandria database", "space_group": "Pmmm", "cell": {"a": 3.659, "b": 3.755, "c": 7.547}, "sites": [["V", "2q", 0, 0, 0.2434], ["Fe", "1b", 0.5, 0, 0], ["Fe", "1e", 0, 0.5, 0], ["Fe", "1g", 0, 0.5, 0.5], ["Rh", "1d", 0.5, 0, 0.5], ["Rh", "2t", 0.5, 0.5, 0.2421]]}}, "run_times": {"relaxation_and_ground_state": ["The learned potential PET-OMat, first guess at the structure, which DFT may not use (8 atoms): 10 s on 4 vCPUs (AMD EPYC).", "r²SCAN single point (8 atoms, 100 k-points, spin-polarised): 24 s on 4 vCPUs (AMD EPYC).", "r²SCAN relaxation, 2 runs (8 atoms, 392 k-points, spin-polarised): 17 s (7 steps) and 17 s (6 steps) on 16 vCPUs (AMD EPYC).", "r²SCAN single point, 17 runs (8 atoms, light settings): from 14 s (294 k-points) to 26 s (294 k-points, spin-polarised) on 4 vCPUs (AMD EPYC), summing to 5.5 min.", "r²SCAN single point, 17 runs (spin-polarised): from 15 s (8 atoms, 880 k-points) to 53 s (16 atoms, 147 k-points, light settings) on 16 vCPUs (AMD EPYC), summing to 7.7 min.", "r²SCAN single point with band energies (8 atoms, 880 k-points, bands at 342 k-points, spin-polarised): 19 s on 16 vCPUs (AMD EPYC).", "Together these used 2.7 vCPU-hours."]}}